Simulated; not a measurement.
{"formula": "Cs2PuO2Cl4", "space_group": "C2/m", "property": "Bader charges", "method": {"name": "r²SCAN+U (U = 1 eV on Pu), with Bader's analysis of the density", "program": "our DFT code", "known_error": "In our tests on over 100 crystals, our DFT code's and VASP's mean charges of an element differed by 0.01 e in the median, and by about 0.3 e at most, in perchlorates, where our DFT code's match a calculation with all the electrons."}, "notes": ["A Bader charge is not an oxidation state: in a salt it's usually smaller, and in an alloy it also counts how the atoms share the space.", "Our own script averages the atoms' charges, and gives any maximum of the density on a bond between two like atoms of a non-metal or metalloid to those atoms.", "The values leave out spin–orbit coupling.", "The remaining notes are on the crystal's structure and ground state.", "r²SCAN+U can choose the wrong magnetic order, or give one to a crystal that really has none."], "caution": "The crystal's structure or ground state is in some doubt; see the notes after the results.", "structure": {"cell": {"a": 11.962, "b": 7.774, "c": 5.85, "beta": 97.57}, "sites": [["Cs", "4i", 0.3406, 0, 0.6928], ["Pu", "2a", 0, 0, 0], ["O", "4i", 0.1099, 0, 0.2261], ["Cl", "8j", 0.1022, 0.2502, 0.7895]], "relaxed_in": "r²SCAN+U (U = 1 eV on Pu)", "starting_structure": "a measured one from the Crystallography Open Database"}, "values": {"mean_charges_e": {"Cs": 0.89, "Pu": 2.61, "O": -0.78, "Cl": -0.71}, "mean_basin_volumes_Å3": {"Cs": 38.7, "Pu": 15.8, "O": 19.6, "Cl": 34.2}}, "ground_state": {"method": "r²SCAN+U", "program": "our DFT code", "energy_above_hull_meV_per_atom": 0, "magnetic_order": "ferromagnetic", "kind_of_order_is_decided_in_this_method": false}, "notes_on_the_results": {"notes": ["The remaining notes are on the crystal's structure and ground state.", "The ground state's moments on plutonium are the spins alone, without the orbital moments that spin–orbit coupling brings. The real moments on plutonium, and their order, may be quite different, or they may vanish.", "The magnetic order is undecided, since the lowest states are too close to rank with confidence.", "The gap depends on the order: in r²SCAN+U and on the same k-points, another state, with opposed spins and no net moment, has a gap that is 0.08 eV wider."]}, "run_times": {"this_property": ["Our DFT code, r²SCAN+U single point with Bader charges (9 atoms, 192 k-points, spin-polarised): 33 s on 16 vCPUs (AMD EPYC)."]}}